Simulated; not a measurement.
{"formula": "KCa2Cd2Sb3", "space_group": "Pnma", "property": "spin–orbit splittings at the band edges", "method": {"name": "r²SCAN with spin–orbit coupling", "program": "dft", "known_error": "In our tests on 11 semiconductors with no atom heavier than tellurium, r²SCAN's split-off energies were typically 5% under the measured ones (in Carrier and Wei, arXiv:cond-mat/0403409), while its gaps are usually too narrow, and its spin splittings have had only one test against measurement (Sakano et al., arXiv:1205.3005)."}, "notes": ["The bands, and so the gap, were made self-consistent with spin–orbit coupling, with no atom moved.", "The crystal has an inversion, which with time reversal keeps every level twofold, so no band's spins are split.", "The remaining notes are on the crystal's structure and ground state.", "The ground state's band edges weren't searched for again with spin–orbit coupling, so its gap with that may be too wide. The ground state's two gaps alone don't show whether spin–orbit coupling has inverted the bands.", "With spin–orbit coupling a gap in r²SCAN+rVV10 is usually too narrow, unless the bands are inverted, so it needn't be nearer the real one than the gap without."], "caution": "Some of these results are doubtful; see the notes after them.", "values": {"r²SCAN_gap_without_the_coupling_eV": 0.36, "r²SCAN_gap_with_the_coupling_eV": 0.17, "valence_top_at": "Γ", "conduction_bottom_at": "Γ", "valence_spin_splitting_meV": 0, "valence_spin_splitting_coefficient_α_eV_Å": 0, "conduction_spin_splitting_meV": 0, "conduction_spin_splitting_coefficient_α_eV_Å": 0}, "structure": {"cell": {"a": 12.309, "b": 4.757, "c": 15.928}, "sites": [["K", "4c", 0.0885, 0.25, 0.0402], ["Ca", "4c", 0.143, 0.25, 0.7767], ["Ca", "4c", 0.3987, 0.25, 0.9223], ["Cd", "4c", 0.1236, 0.25, 0.2798], ["Cd", "4c", 0.2027, 0.25, 0.5729], ["Sb", "4c", 0.2909, 0.25, 0.4072], ["Sb", "4c", 0.3873, 0.25, 0.6888], ["Sb", "4c", 0.418, 0.25, 0.1233]], "relaxed_in": "r²SCAN+rVV10", "starting_structure": "a calculated one from the Materials Project"}, "ground_state": {"method": "r²SCAN+rVV10", "program": "dft", "energy_above_hull_meV_per_atom": 0, "magnetic_order": "none"}, "notes_on_the_results": {"notes": ["In so narrow a gap the coupling may have inverted the bands, which this calculation doesn't check.", "Without the coupling, the valence edge at Γ has three levels within 92 meV. With it, the second pair of levels there lies 59 meV lower than the first, and the third 361 meV lower. The closest fit to one threefold level has a split-off energy of 324 meV. That doesn't count as a value, since without the coupling another level lies only 158 meV beyond them, and may be among those pairs.", "Without the coupling, the conduction edge isn't a threefold level that lies clear of the other bands, so it gets no split-off energy.", "The remaining notes are on the crystal's structure and ground state.", "In r²SCAN+rVV10, a gap as narrow as this crystal's is often half the real one, or less."]}, "run_times": {"this_property": ["r²SCAN single point (32 atoms, 12 k-points): 24 s on 4 vCPUs (AMD EPYC).", "r²SCAN single point (32 atoms, 48 k-points): 16 s on 16 vCPUs (AMD EPYC).", "r²SCAN single point with band energies, 2 runs (32 atoms, 32 k-points): 18 s (bands at 4 k-points) and 50 s (bands at 66 k-points) on 16 vCPUs (AMD EPYC).", "r²SCAN+SOC single point with band energies (32 atoms, 20 k-points, with a search for the band edges over many further k-points): 64 s on 16 vCPUs (AMD EPYC).", "Together these used 41 vCPU-minutes."]}}